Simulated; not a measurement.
{"formula": "La3Bi2Sb", "space_group": "Immm", "property": "electric field gradients and quadrupole couplings", "method": {"name": "r²SCAN+rVV10", "program": "dft", "known_error": "In our tests on 74 crystals, 83 quadrupole couplings of various elements lay typically 10% from the measured ones, and within 25% four times in five, though small ones can be far off."}, "notes": ["The gradients are for atoms at rest. Vzz is the tensor's principal value of largest size. A coupling is the size of eQVzz/h, for the isotope's tabulated quadrupole moment Q (Stone, IAEA, INDC(NDS)-0833, 2021, and for Bi arXiv:2503.19488). A site's number counts its element's sites in the structure's order. The gradients are calculated with harder PAW data than usual, which can change the gradients at elements other than Bi by about a tenth.", "Spin–orbit coupling is left out, which can move the gradients at and beside Bi and Sb. In our tests it moved some heavy elements' by next to nothing, and Bi's in Bi₂Se₃ by over half."], "caution": "Some of these results are doubtful; see the notes after them.", "values": {"sites": {"La1": {"Vzz_1e21_V_per_m2": -0.63, "asymmetry": 0.11, "isotope": "139La", "quadrupole_coupling_size_MHz": 3.15, "highest_NQR_line_MHz": 0.675}, "La2": {"Vzz_1e21_V_per_m2": 0.37, "asymmetry": 0.03, "isotope": "139La", "quadrupole_coupling_size_MHz": 1.82, "highest_NQR_line_MHz": 0.391}, "Bi": {"Vzz_1e21_V_per_m2": -0.6, "asymmetry": 0.27, "Vzz_axis": "along b (towards a neighbouring La)", "isotope": "209Bi", "quadrupole_coupling_size_MHz": 6.13, "highest_NQR_line_MHz": 1.02}, "Sb": {"Vzz_1e21_V_per_m2": 0.7, "asymmetry": 0.38, "isotope": "121Sb", "quadrupole_coupling_size_MHz": 9.15, "highest_NQR_line_MHz": 2.67}}}, "structure": {"cell": {"a": 4.662, "b": 6.595, "c": 13.988}, "sites": [["La", "2a", 0, 0, 0], ["La", "4i", 0, 0, 0.336], ["Bi", "4j", 0.5, 0, 0.1674], ["Sb", "2d", 0.5, 0, 0.5]], "relaxed_in": "r²SCAN+rVV10", "starting_structure": "a calculated one from the Alexandria database"}, "ground_state": {"method": "r²SCAN+rVV10", "program": "dft", "energy_above_hull_meV_per_atom": 1, "magnetic_order": "none"}, "notes_on_the_results": {"notes": ["At Bi, a coarser mesh of k-points changes the gradient by 12%.", "By Löwdin's projections, Bi's p orbital along the axis of Vzz holds 1.29 electrons, and the two across it 1.29 each on average. These counts move charge from anions to cations, so they compare only between sites with like neighbours, and to about 0.03 electron. In our tests an imbalance of under 0.2 electron followed the gradient poorly.", "At La1, La2 and Sb, a coarser mesh of k-points may change the gradient by up to a quarter, or by 0.04 × 10²¹ V/m² where it is small.", "The remaining notes are on the crystal's structure and ground state.", "Spin–orbit coupling takes the ground state's density of states at the Fermi level from 0.08 to 0.14 per eV per atom."]}, "run_times": {"this_property": ["r²SCAN+rVV10 single point with electric field gradients, 2 runs (6 atoms, 800 eV cutoff): 28 s (960 k-points) and 60 s (2,000 k-points) on 16 vCPUs (AMD EPYC).", "r²SCAN+rVV10 single point (6 atoms, 432 k-points): 40 s on 4 vCPUs (AMD EPYC).", "Together these used 26 vCPU-minutes."]}}